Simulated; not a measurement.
{"material": "amorphous SiO₂/largely crystalline HfO₂ with an oxide layer of 75% V and 25% Tc", "family": "dipole layers between amorphous silica and largely crystalline hafnia", "design": {"dopant": "Tc", "codopant": "V", "share": 75}, "added_cations_1e14_per_cm2": {"Tc": 1.81, "V": 5.44}, "method": "Learned potentials made this structure. NEP89 quenched the two films, and PET-MAD relaxed them, and then, with every mass set to 25 u, melted the middle of the stack at 5000 K, held it at 3200 K for 4.5 ps, cooled it to 1400 K in 9 ps and then to 100 K, and relaxed it. r²SCAN at 500 eV (PAW, Γ point, dipole correction) then relaxed it for up to 12 steps, towards 0.12 eV/Å. Atoms tagged 0 stayed where the potentials put them, and those tagged 2 moved as one body. The undoped stacks' and crystalline oxides' values were calculated beforehand in the DFT code, with the same PAW files. A threshold shift is the vacuum step of a blank, which is the same stack with a layer of HfO₂, less this stack's. In trials with Tc alone, no chain of bonds joined the silica to the hafnia in 8 of 11 cells. The shift of such a cell is that of two separate faces with the oxide between them, and not of a bonded gate stack.", "check_against_measurements": "This method missed its check: for six elements, differences between mean shifts were 0.32 V off, where 0.25 was allowed and predicting no change gives 0.44. That supports a large change's direction, and not its size. The other quantities are unchecked. No measured shift was compared for Tc. No measured shift was compared for V.", "limits": "There is no silicon channel, gate metal or fixed charge, and the layer was put at the interface by hand. The potentials have no explicit long-range electrostatics. PET-MAD's energies favour large dipoles more than r²SCAN's do, so it probably exaggerates differences between layers. The slab's free faces can set its gap. The melt's height is fixed by an assumed volume for each oxide, which the added thickness mostly repeats.", "note": "This is one small glass. Its step scatters from glass to glass by 0.6 to 1.2 V, depending on the layer, so only the mean of many is a prediction. A state's shares are as the DFT code divides it among the atoms, and another division would give other shares.", "zero_of_the_shifts": "The blank only adds HfO₂ to HfO₂, which should shift nothing, yet its vacuum step lies 0.26 ± 0.05 V from that of the stack with no layer, for an unknown cause. So the zero of these shifts is unsure by about that much, and those from the blank were mostly more negative than the measured ones. This layer's mean shift is negative from the blank and positive from the stack with no layer, so the calculation doesn't show which way it moves a threshold.", "r2SCAN": {"vacuum_step_hafnia_less_silica_eV": -1.216, "slab_gap_eV": 1.586, "highest_filled_state_shares": {"O": 0.95, "Si": 0.0, "Hf": 0.05, "Tc": 0.0, "V": 0.0}, "lowest_empty_state_shares": {"O": 0.47, "Si": 0.02, "Hf": 0.0, "Tc": 0.49, "V": 0.01}, "threshold_shift_V": -0.354, "largest_force_left_eV_per_angstrom": 0.28, "dopants": {"Tc": {"effective_coordination_number": 4.13, "oxygen_bond_angstrom": 1.739, "share_of_its_oxygens_on_Si": 0.33, "share_of_its_oxygens_on_Hf": 0.11}, "V": {"effective_coordination_number": 3.84, "oxygen_bond_angstrom": 1.736, "share_of_its_oxygens_on_Si": 0.15, "share_of_its_oxygens_on_Hf": 0.62}}, "Si_O_Si_bridges": 44, "oxygens_on_one_Si": 8, "O_O_bonds": 0}, "structure_from_the_learned_potentials": {"cell_angstrom": [10.5, 10.5, 30.0], "elements": "O Si Si O O Si Si O O Si O O O O O O Si Si O O O O O Si O O O O O Si O O Si Si Si O O O O O Si O Si O O Si O Si O O O O O O Si Si Si O Si O Si O O O O O Si Si Si O O O O O O O Hf O O Hf Hf O Hf O Hf O O Hf O O O Hf O O Hf O Hf O O Hf O O O O Hf O O O Hf Hf O O O Hf O Hf O Hf O O O Hf O Hf O Hf O O O Hf O O Hf O O Hf O Hf O O O Hf O O Tc O O O O V V O O V O O O O O V O O O O O Tc O O O O O V V O", "tags": "011101101001001000001100111100000101100011010011010001100011010011011000122121121211212112122221111211222212211222212111211221121211122122112122111111111111111111111111111111", "positions_angstrom": [[3.617, 1.126, 7.268], [1.475, 1.13, 10.374], [9.516, 1.993, 11.695], [8.99, 1.16, 10.375], [2.63, 7.328, 5.442], [6.821, 6.162, 11.624], [6.495, 1.081, 12.932], [6.095, 4.151, 5.679], [5.162, 5.69, 17.506], [1.507, 3.139, 6.064], [9.418, 0.23, 5.896], [2.114, 8.043, 10.006], [2.141, 4.634, 5.826], [0.182, 6.115, 5.888], [6.08, 3.009, 10.096], [10.441, 2.784, 5.732], [6.279, 2.517, 5.869], [1.749, 6.162, 6.218], [7.219, 9.412, 6.747], [8.988, 1.961, 7.818], [6.393, 10.109, 12.307], [9.092, 10.011, 15.473], [2.459, 2.173, 5.168], [8.832, 9.543, 6.848], [6.617, 4.641, 12.211], [4.733, 8.492, 11.056], [10.17, 8.153, 10.553], [4.546, 9.125, 13.732], [9.32, 8.074, 6.452], [2.61, 7.685, 8.537], [4.846, 8.746, 6.209], [6.202, 2.205, 7.468], [6.778, 5.261, 6.669], [1.378, 7.523, 14.11], [9.443, 6.507, 6.824], [0.679, 0.934, 8.984], [0.657, 2.093, 11.356], [1.699, 2.822, 7.659], [9.465, 6.393, 8.455], [7.808, 2.2, 5.417], [1.128, 8.657, 11.125], [5.743, 6.187, 10.435], [3.26, 8.761, 5.985], [0.142, 5.666, 11.002], [5.09, 1.649, 5.152], [9.194, 1.832, 6.194], [2.894, 1.704, 9.822], [5.5, 8.736, 12.487], [9.324, 9.931, 8.347], [8.224, 6.439, 10.884], [3.969, 6.852, 8.851], [2.619, 8.9, 7.463], [6.53, 4.688, 8.169], [1.499, 10.215, 11.121], [6.345, 3.146, 11.667], [3.077, 2.262, 8.296], [6.088, 8.315, 7.115], [6.265, 6.781, 6.624], [9.641, 6.653, 10.118], [2.766, 2.435, 14.34], [3.602, 1.123, 5.638], [5.315, 2.205, 12.597], [8.343, 5.433, 6.325], [1.749, 6.509, 7.825], [6.444, 7.382, 12.658], [1.394, 8.314, 12.684], [5.746, 3.326, 8.546], [9.582, 0.91, 8.908], [5.096, 7.502, 9.804], [5.972, 8.356, 8.747], [3.092, 10.142, 5.135], [4.138, 3.494, 8.396], [6.789, 2.603, 21.101], [0.316, 7.838, 22.842], [0.365, 9.589, 24.796], [1.409, 9.603, 21.213], [1.731, 9.587, 23.322], [1.059, 8.628, 18.707], [1.714, 0.783, 19.22], [6.98, 2.58, 23.34], [5.393, 4.268, 20.725], [5.569, 0.835, 22.852], [2.943, 2.444, 19.477], [1.289, 6.118, 21.09], [9.572, 4.331, 24.432], [0.775, 0.506, 16.666], [8.424, 9.585, 24.862], [7.901, 6.276, 19.487], [9.096, 3.631, 18.02], [8.091, 4.33, 23.053], [9.533, 2.594, 20.901], [6.98, 6.081, 23.34], [3.167, 9.585, 24.856], [8.426, 6.084, 24.862], [1.731, 2.586, 23.319], [6.667, 9.52, 21.262], [0.293, 2.323, 17.392], [1.644, 2.534, 21.21], [4.232, 0.881, 18.949], [6.983, 9.582, 23.335], [8.822, 9.339, 18.132], [1.138, 3.494, 18.95], [5.61, 2.58, 24.812], [5.564, 4.33, 22.854], [1.73, 6.087, 23.321], [2.846, 7.837, 23.038], [4.288, 6.02, 20.579], [8.094, 7.832, 23.048], [9.57, 7.833, 24.432], [0.374, 4.245, 20.709], [8.894, 5.334, 13.656], [5.566, 7.826, 22.853], [8.424, 2.58, 24.865], [9.572, 0.834, 24.43], [5.611, 6.079, 24.812], [0.068, 9.259, 16.9], [0.314, 4.336, 22.84], [5.448, 0.733, 20.683], [4.302, 2.486, 21.001], [6.802, 4.48, 19.134], [0.367, 2.586, 24.797], [3.004, 9.654, 18.842], [4.169, 9.6, 20.697], [4.313, 4.334, 24.434], [5.609, 9.583, 24.803], [8.05, 2.492, 19.458], [6.721, 6.102, 21.199], [2.848, 0.835, 23.036], [9.239, 5.11, 20.256], [4.313, 7.833, 24.434], [9.263, 3.63, 11.676], [2.87, 7.374, 14.768], [0.485, 7.922, 20.625], [2.844, 4.339, 23.038], [0.366, 6.084, 24.798], [0.256, 0.927, 20.643], [0.319, 0.84, 22.84], [4.314, 0.833, 24.432], [0.545, 3.614, 13.471], [9.075, 7.741, 20.222], [8.097, 0.833, 23.045], [5.3, 7.893, 20.721], [3.168, 2.586, 24.848], [3.167, 6.088, 24.853], [10.228, 4.865, 12.733], [7.55, 2.057, 12.066], [6.501, 2.578, 17.754], [9.547, 1.142, 13.145], [5.213, 7.907, 16.033], [8.821, 0.966, 14.751], [8.052, 9.455, 19.619], [2.394, 5.906, 18.05], [8.973, 6.299, 17.615], [3.964, 8.614, 15.412], [0.866, 6.085, 13.597], [4.089, 4.088, 19.071], [2.564, 2.428, 17.13], [4.008, 7.814, 18.978], [9.697, 1.361, 18.764], [3.843, 6.005, 18.662], [7.377, 4.569, 16.198], [4.453, 0.786, 15.676], [0.107, 4.447, 16.2], [6.761, 8.042, 19.274], [4.835, 3.572, 15.913], [3.654, 2.266, 15.733], [0.501, 8.154, 15.309], [7.145, 0.588, 19.418], [7.058, 1.084, 14.448], [9.263, 10.055, 20.706], [9.342, 2.163, 15.799], [6.089, 4.111, 17.224], [9.123, 4.82, 16.801], [3.11, 9.357, 16.819]]}, "structure_after_r2SCAN": {"cell_angstrom": [10.5, 10.5, 30.0], "elements": "O Si Si O O Si Si O O Si O O O O O O Si Si O O O O O Si O O O O O Si O O Si Si Si O O O O O Si O Si O O Si O Si O O O O O O Si Si Si O Si O Si O O O O O Si Si Si O O O O O O O Hf O O Hf Hf O Hf O Hf O O Hf O O O Hf O O Hf O Hf O O Hf O O O O Hf O O O Hf Hf O O O Hf O Hf O Hf O O O Hf O Hf O Hf O O O Hf O O Hf O O Hf O Hf O O O Hf O O Tc O O O O V V O O V O O O O O V O O O O O Tc O O O O O V V O", "tags": "011101101001001000001100111100000101100011010011010001100011010011011000122121121211212112122221111211222212211222212111211221121211122122112122111111111111111111111111111111", "positions_angstrom": [[3.617, 1.126, 7.268], [1.478, 1.108, 10.296], [9.527, 1.987, 11.572], [8.967, 1.189, 10.273], [2.63, 7.328, 5.442], [6.876, 6.126, 11.583], [6.629, 0.976, 12.776], [6.095, 4.151, 5.679], [5.556, 5.578, 17.09], [1.507, 3.139, 6.064], [9.418, 0.23, 5.896], [2.126, 8.111, 9.973], [2.141, 4.634, 5.826], [0.182, 6.115, 5.888], [6.093, 3.01, 10.096], [10.441, 2.784, 5.732], [6.279, 2.517, 5.869], [1.749, 6.162, 6.218], [7.219, 9.412, 6.747], [8.988, 1.961, 7.818], [6.542, 10.085, 11.981], [9.388, 9.671, 15.051], [2.459, 2.173, 5.168], [8.832, 9.543, 6.848], [6.646, 4.626, 12.214], [4.732, 8.427, 11.029], [10.19, 8.086, 10.58], [4.78, 9.256, 13.596], [9.32, 8.074, 6.452], [2.61, 7.685, 8.537], [4.846, 8.746, 6.209], [6.202, 2.205, 7.468], [6.778, 5.261, 6.669], [1.758, 7.332, 13.89], [9.443, 6.507, 6.824], [0.718, 0.86, 8.895], [0.632, 2.178, 11.127], [1.699, 2.822, 7.659], [9.465, 6.393, 8.455], [7.808, 2.2, 5.417], [1.133, 8.669, 11.098], [5.821, 6.162, 10.376], [3.26, 8.761, 5.985], [0.246, 5.568, 10.898], [5.09, 1.649, 5.152], [9.194, 1.832, 6.194], [2.918, 1.659, 9.802], [5.642, 8.752, 12.339], [9.324, 9.931, 8.347], [8.321, 6.302, 10.914], [3.969, 6.852, 8.851], [2.619, 8.9, 7.463], [6.53, 4.688, 8.169], [1.402, 10.25, 11.132], [6.391, 3.134, 11.66], [3.077, 2.262, 8.296], [6.088, 8.315, 7.115], [6.265, 6.781, 6.624], [9.702, 6.584, 10.108], [2.993, 2.114, 13.897], [3.602, 1.123, 5.638], [5.433, 2.114, 12.571], [8.343, 5.433, 6.325], [1.749, 6.509, 7.825], [6.553, 7.392, 12.567], [1.541, 8.279, 12.601], [5.746, 3.326, 8.546], [9.618, 0.903, 8.853], [5.119, 7.466, 9.778], [5.972, 8.356, 8.747], [3.092, 10.142, 5.135], [4.138, 3.494, 8.396], [7.15, 2.425, 20.573], [0.713, 7.634, 22.284], [0.762, 9.385, 24.238], [1.916, 9.402, 20.604], [2.128, 9.383, 22.764], [1.353, 8.449, 18.25], [2.008, 0.646, 18.65], [7.377, 2.377, 22.782], [5.727, 4.08, 20.186], [5.966, 0.632, 22.294], [3.28, 2.272, 18.972], [1.519, 5.926, 20.491], [9.968, 4.128, 23.874], [1.098, 0.34, 16.096], [8.821, 9.381, 24.304], [8.208, 6.001, 18.817], [9.344, 3.368, 17.34], [8.488, 4.126, 22.495], [9.891, 2.328, 20.468], [7.377, 5.878, 22.782], [3.564, 9.382, 24.298], [8.822, 5.881, 24.304], [2.128, 2.382, 22.761], [7.102, 9.283, 20.702], [0.628, 2.124, 16.906], [1.993, 2.358, 20.664], [4.544, 0.664, 18.512], [7.38, 9.379, 22.777], [9.15, 9.12, 17.639], [1.444, 3.327, 18.448], [6.007, 2.377, 24.254], [5.961, 4.126, 22.296], [2.127, 5.884, 22.763], [3.243, 7.634, 22.48], [4.625, 5.821, 20.1], [8.491, 7.629, 22.49], [9.967, 7.63, 23.874], [0.673, 4.053, 20.166], [9.457, 5.15, 13.954], [5.962, 7.622, 22.295], [8.821, 2.376, 24.307], [9.969, 0.63, 23.872], [6.008, 5.875, 24.254], [0.423, 9.102, 16.491], [0.711, 4.132, 22.282], [5.851, 0.567, 20.149], [4.67, 2.303, 20.475], [7.076, 4.2, 18.562], [0.764, 2.383, 24.239], [3.289, 9.474, 18.598], [4.608, 9.404, 20.271], [4.71, 4.131, 23.876], [6.006, 9.379, 24.245], [8.486, 2.4, 18.993], [7.1, 5.892, 20.598], [3.245, 0.631, 22.478], [9.414, 4.618, 19.564], [4.71, 7.63, 23.876], [9.34, 3.638, 11.756], [3.282, 7.236, 14.426], [0.736, 7.778, 20.11], [3.241, 4.135, 22.48], [0.763, 5.881, 24.24], [0.592, 0.702, 20.114], [0.716, 0.637, 22.282], [4.711, 0.63, 23.874], [0.93, 3.437, 13.188], [9.375, 7.37, 19.627], [8.494, 0.629, 22.487], [5.679, 7.654, 20.187], [3.564, 2.382, 24.29], [3.564, 5.884, 24.295], [10.539, 4.728, 12.668], [7.648, 2.082, 12.01], [6.67, 2.348, 17.154], [9.672, 0.946, 12.85], [5.589, 7.848, 15.765], [9.014, 0.656, 14.449], [8.379, 9.209, 19.118], [2.792, 5.759, 17.375], [9.375, 5.973, 16.996], [4.286, 8.503, 15.193], [1.356, 5.889, 13.266], [4.378, 3.928, 18.559], [2.876, 2.287, 16.683], [4.295, 7.625, 18.554], [10.025, 1.157, 18.297], [4.176, 5.836, 18.131], [7.633, 4.326, 15.699], [4.823, 0.755, 15.413], [0.586, 4.074, 15.776], [7.11, 7.844, 18.692], [5.002, 3.562, 15.363], [3.929, 2.16, 15.272], [0.835, 7.757, 15.123], [7.584, 0.411, 18.953], [7.235, 0.79, 14.249], [9.786, 9.627, 20.187], [9.566, 1.887, 15.404], [6.359, 3.895, 16.696], [9.521, 4.556, 16.092], [3.388, 9.227, 16.507]]}, "run_times": ["melt and quench of 2 cells with the learned potential PET-MAD, 64 runs (174 atoms): 2,580 to 5,944 s each on 4 vCPUs (AMD EPYC, Intel Xeon).", "r²SCAN relaxation, 127 runs (174 atoms): 127 to 1,290 s each on 16 vCPUs (AMD EPYC, Intel Xeon).", "HSE06 single point, 4 runs (174 atoms): 1,443 to 2,003 s each on 16 vCPUs (Intel Xeon)."]}